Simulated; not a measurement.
{"formula": "Bi4MnS7", "space_group": "C2/m", "property": "altermagnetism and spin splitting", "method": {"name": "r²SCAN+rVV10", "program": "dft", "known_error": "Its classing of a given order agreed with a second analysis for all 137 antiferromagnets in our tests, so it is as sure as the calculated order and structure."}, "notes": ["The values leave out spin–orbit coupling.", "The remaining notes are on the crystal's structure and ground state.", "The ground state's two gaps alone don't show whether spin–orbit coupling has inverted the bands.", "Without spin–orbit coupling, the gap in r²SCAN+rVV10 of a compound of Pb, Bi or Po can be far wider than the real one, as it is in PbTe and Bi₂Te₃.", "With spin–orbit coupling a gap in r²SCAN+rVV10 is usually too narrow, unless the bands are inverted, so it needn't be nearer the real one than the gap without.", "r²SCAN+rVV10 can choose the wrong magnetic order, or give one to a crystal that really has none."], "values": {"is_altermagnet": false, "largest_spin_moment_within_a_sphere_μB": 4.27}, "structure": {"cell": {"a": 12.802, "b": 3.957, "c": 11.845, "beta": 104.8}, "sites": [["Bi", "4i", 0.1198, 0, 0.4233], ["Bi", "4i", 0.3171, 0, 0.1624], ["Mn", "2a", 0, 0, 0], ["S", "2d", 0, 0.5, 0.5], ["S", "4i", 0.0314, 0, 0.8041], ["S", "4i", 0.2566, 0, 0.6438], ["S", "4i", 0.3517, 0, 0.9525]], "relaxed_in": "r²SCAN+rVV10", "starting_structure": "a calculated one from the Alexandria database"}, "ground_state": {"method": "r²SCAN+rVV10", "program": "dft", "energy_above_hull_meV_per_atom": 5, "magnetic_order": "antiferromagnetic"}, "notes_on_the_results": {"notes": ["In the calculated order, spins are opposed in all of the Mn–Mn pairs at 3.96 Å. The real crystal's pattern can be another.", "It isn't an altermagnet, since a translation takes one spin's atoms to the other's, which makes the two spins' bands the same at every k-point. None of the orders that were searched is one.", "The remaining notes are on the crystal's structure and ground state.", "The crystal's relaxation began in space group Cm with 12 atoms in the primitive cell, and ended within 0.03 Å of the higher symmetry of space group C2/m."]}}